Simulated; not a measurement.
{"formula": "AgHg3SbO6", "space_group": "R-3c", "property": "phonon spectrum", "method": {"name": "harmonic phonons by finite displacements in r²SCAN", "program": "The DFT code for the forces and phonopy 4.13 for the interpolation, with our own scripts for the force constants and sums", "known_error": "In our tests of r²SCAN on insulators without moments, the highest optical frequency at Γ, without any longitudinal shift, was typically 1.3% from the measured one (91 crystals) and the entropy at 298 K 1.2% (62), with nine in ten within about 6 and 4%, but one soft polar mode was 30% too low."}, "notes": ["The force constants are from frozen waves at 4 distinct wavevectors, on a superlattice that is at least 13 Å across.", "The LO–TO splitting is from Born charges and ε∞ found by perturbation theory with r²SCAN.", "The sums over the modes are given whether or not the crystal survives to each temperature, and leave out anharmonicity and thermal expansion.", "An instability between the calculated wavevectors could be missed, as could a weak one to a uniform strain.", "The Debye temperature is that of a Debye spectrum with the same mean frequency, and can lie far from the usual one, which rests on the sound waves.", "The dispersion's lines are in the reciprocal axes of the conventional cell, and run from Γ up to the wave that doubles the primitive cell. A point with * is interpolated, which is least sure for the lowest branches, and can make a real mode imaginary. At ζ = 0 the longitudinal modes have their shift for that direction.", "Wavevectors q are in the reciprocal axes of the conventional cell.", "The values leave out spin–orbit coupling.", "The remaining notes are on the crystal's structure and ground state.", "r²SCAN puts Cu's and Ag's filled d levels too high, so such a compound's gap is typically 0.8 to 1.5 eV too narrow, and can close."], "values": {"has_imaginary_modes": false, "highest_frequency_cm-1": 676, "optical_frequencies_at_gamma_cm-1": [27, 27, 28, 28, 49, 49, 55, 55, 60, 64, 68, 68, 68, 68, 69, 75, 84, 99, 99, 103, 126, 133, 151, 151, 154, 154, 180, 184, 184, 204, 204, 255, 255, 261, 263, 263, 279, 285, 319, 437, 466, 471, 471, 472, 473, 476, 476, 487, 487, 490, 490, 586, 586, 595, 601, 601, 604, 604, 606, 606, 621, 650, 676], "frequencies_at_zone_boundary_cm-1": {"q = (1/2, 0, 1/2)": [20, 20, 28, 28, 40, 40, 45, 45, 50, 50, 54, 54, 59, 59, 70, 70, 75, 75, 77, 77, 91, 91, 107, 107, 152, 152, 167, 167, 174, 174, 185, 185, 193, 193, 258, 258, 259, 259, 278, 278, 302, 302, 450, 450, 466, 466, 470, 470, 479, 479, 485, 485, 507, 507, 580, 580, 598, 598, 604, 604, 613, 613, 633, 633, 666, 666], "q = (0, 1/2, 1)": [20, 22, 25, 29, 36, 39, 45, 46, 50, 50, 54, 55, 61, 62, 64, 68, 70, 76, 80, 81, 93, 95, 101, 134, 150, 158, 160, 167, 176, 179, 180, 181, 190, 198, 246, 256, 259, 262, 276, 288, 289, 307, 449, 455, 456, 463, 464, 464, 479, 482, 483, 489, 498, 514, 574, 588, 590, 599, 601, 613, 619, 627, 628, 636, 653, 667], "q = (0, 0, 3/2)": [21, 21, 21, 21, 43, 43, 43, 43, 58, 58, 59, 59, 59, 59, 63, 63, 88, 88, 89, 89, 89, 89, 112, 112, 163, 163, 163, 163, 170, 170, 186, 186, 186, 186, 261, 261, 261, 261, 277, 277, 294, 294, 450, 450, 455, 455, 455, 455, 486, 486, 486, 486, 503, 503, 588, 588, 588, 588, 620, 620, 620, 620, 626, 626, 660, 660]}, "dispersion_cm-1": {"(ζ, 0, 0)": {"ζ = 0": [0, 0, 0, 27, 28, 28, 32, 49, 51, 55, 55, 60, 64, 68, 68, 68, 68, 69, 75, 84, 99, 99, 103, 126, 133, 151, 152, 154, 154, 180, 184, 191, 204, 204, 255, 256, 261, 263, 272, 279, 285, 319, 437, 466, 471, 472, 473, 476, 476, 486, 487, 490, 490, 507, 586, 587, 595, 601, 601, 604, 606, 606, 621, 650, 661, 676], "ζ = 3/4*": [17, 23, 25, 27, 36, 40, 42, 47, 49, 51, 55, 58, 61, 61, 65, 65, 73, 80, 84, 85, 93, 93, 100, 134, 147, 157, 158, 170, 170, 176, 176, 184, 192, 198, 252, 255, 262, 267, 278, 283, 289, 307, 445, 457, 458, 459, 464, 466, 476, 483, 485, 492, 498, 512, 582, 585, 587, 597, 612, 613, 616, 619, 627, 632, 654, 669], "ζ = 3/2": [20, 22, 25, 29, 36, 39, 45, 46, 50, 50, 54, 55, 61, 62, 64, 68, 70, 76, 80, 81, 93, 95, 101, 134, 150, 158, 160, 167, 176, 179, 180, 181, 190, 198, 246, 256, 259, 262, 276, 288, 289, 307, 449, 455, 456, 463, 464, 464, 479, 482, 483, 489, 498, 514, 574, 588, 590, 599, 601, 613, 619, 627, 628, 636, 653, 667]}, "(ζ, ζ, 0)": {"ζ = 0": [0, 0, 0, 27, 28, 28, 32, 49, 51, 55, 55, 60, 64, 68, 68, 68, 68, 69, 75, 84, 99, 99, 103, 126, 133, 151, 152, 154, 154, 180, 184, 191, 204, 204, 255, 256, 261, 263, 272, 279, 285, 319, 437, 466, 471, 472, 473, 476, 476, 486, 487, 490, 490, 507, 586, 587, 595, 601, 601, 604, 606, 606, 621, 650, 661, 676], "ζ = 1/3*": [21, 23, 24, 30, 30, 39, 44, 44, 49, 52, 55, 56, 58, 60, 68, 70, 72, 75, 77, 81, 88, 96, 103, 134, 140, 159, 160, 170, 175, 176, 179, 186, 189, 201, 249, 255, 260, 261, 278, 281, 290, 309, 452, 452, 460, 460, 469, 471, 476, 478, 483, 493, 500, 512, 577, 585, 587, 599, 602, 615, 616, 626, 628, 634, 661, 666], "ζ = 1/2": [20, 22, 25, 29, 36, 39, 45, 46, 50, 50, 54, 55, 61, 62, 64, 68, 70, 76, 80, 81, 93, 95, 101, 134, 150, 158, 160, 167, 176, 179, 180, 181, 190, 198, 246, 256, 259, 262, 276, 288, 289, 307, 449, 455, 456, 463, 464, 464, 479, 482, 483, 489, 498, 514, 574, 588, 590, 599, 601, 613, 619, 627, 628, 636, 653, 667]}, "(0, 0, ζ)": {"ζ = 0": [0, 0, 0, 27, 27, 28, 28, 49, 49, 55, 55, 60, 64, 68, 68, 68, 68, 69, 77, 84, 99, 99, 103, 126, 133, 151, 151, 154, 154, 184, 184, 191, 204, 204, 255, 255, 263, 263, 279, 285, 310, 319, 437, 466, 471, 471, 472, 476, 476, 487, 487, 490, 490, 527, 586, 586, 595, 601, 601, 604, 604, 606, 606, 629, 650, 676], "ζ = 3/4*": [18, 18, 28, 28, 39, 39, 44, 44, 50, 51, 53, 53, 63, 63, 65, 65, 74, 74, 85, 89, 93, 95, 95, 122, 153, 153, 163, 163, 166, 169, 184, 184, 196, 196, 256, 256, 265, 265, 280, 281, 299, 310, 439, 462, 462, 462, 466, 466, 481, 482, 482, 494, 494, 522, 585, 585, 594, 594, 606, 611, 611, 617, 617, 632, 648, 674], "ζ = 3/2": [21, 21, 21, 21, 43, 43, 43, 43, 58, 58, 59, 59, 59, 59, 63, 63, 88, 88, 89, 89, 89, 89, 112, 112, 163, 163, 163, 163, 170, 170, 186, 186, 186, 186, 261, 261, 261, 261, 277, 277, 294, 294, 450, 450, 455, 455, 455, 455, 486, 486, 486, 486, 503, 503, 588, 588, 588, 588, 620, 620, 620, 620, 626, 626, 660, 660]}}, "density_of_states": {"bin_width_cm-1": 40, "percent_of_modes": [9, 19, 8, 4, 11, 1, 8, 4, 0, 0, 0, 11, 7, 0, 6, 9, 3]}, "mean_frequency_cm-1": 280, "mean_frequency_by_element_cm-1": {"Ag": 64, "Hg": 91, "Sb": 227, "O": 419}, "debye_temperature_of_the_mean_frequency_K": 537, "widest_gap_cm-1": 118, "branch_groups": [{"branches": 34, "range_cm-1": [0, 205], "kinetic_energy_percent": {"Hg": 50, "O": 21, "Ag": 18, "Sb": 11}}, {"branches": 8, "range_cm-1": [246, 319], "kinetic_energy_percent": {"O": 79, "Sb": 18}}, {"branches": 12, "range_cm-1": [437, 527], "kinetic_energy_percent": {"O": 92}}, {"branches": 12, "range_cm-1": [574, 676], "kinetic_energy_percent": {"O": 95}}], "zero_point_energy_meV_per_atom": 52.0, "vibrational_free_energy_meV_per_atom": {"50 K": 51, "100 K": 46, "200 K": 26, "298 K": -1, "600 K": -125, "1000 K": -345}, "vibrational_entropy_J_per_K_mol_atoms": {"50 K": 6.5, "100 K": 13.2, "200 K": 23.4, "298 K": 30.9, "600 K": 46.5, "1000 K": 58.8}, "isochoric_heat_capacity_J_per_K_mol_atoms": {"50 K": 7.7, "100 K": 12.0, "200 K": 17.4, "298 K": 20.4, "600 K": 23.6, "1000 K": 24.4}, "isochoric_specific_heat_at_298_K_J_per_g_K": 0.242, "mean_on_site_force_constant_N_per_m": {"Ag": 46, "Hg": 215, "Sb": 525, "O": 196}, "rms_displacement_along_one_axis_at_298_K_Å": {"Ag": 0.268, "Hg": 0.114, "Sb": 0.082, "O": 0.119}, "rms_displacement_along_one_axis_at_0_K_Å": {"Ag": 0.067, "Hg": 0.037, "Sb": 0.032, "O": 0.061}, "rms_displacement_by_axis_at_298_K_Å": {"Ag": {"c": 0.088, "perpendicular to c": 0.322}, "Hg": {"c": 0.129, "perpendicular to c": 0.106}, "Sb": {"c": 0.078, "perpendicular to c": 0.084}, "O": {"c": 0.129, "perpendicular to c": 0.113}}}, "structure": {"cell": {"a": 9.655, "c": 12.609}, "sites": [["Ag", "6a", 0, 0, 0.25], ["Hg", "18e", 0.3427, 0, 0.25], ["Sb", "6b", 0, 0, 0], ["O", "36f", 0.0914, 0.193, 0.4062]], "relaxed_in": "r²SCAN", "starting_structure": "a measured one from the Crystallography Open Database"}, "ground_state": {"method": "r²SCAN", "program": "dft", "energy_above_hull_meV_per_atom": 16, "magnetic_order": "none"}, "notes_on_the_results": {"notes": ["The optical frequencies at Γ are without the shift of the longitudinal modes, which takes none above the highest.", "The zone's boundary is listed only where a wave doubles the cell. The softest mode there has 74% of its kinetic energy on Ag and 22% on Hg, and moves the atoms mostly perpendicular to c. Ag moves furthest."]}, "run_times": {"this_property": ["r²SCAN single point (22 atoms, 128 k-points): 31 s on 4 vCPUs (AMD EPYC).", "r²SCAN single point, 56 runs: from 26 s (22 atoms, 128 k-points) to 1.7 min (44 atoms, 64 k-points) on 16 vCPUs (AMD EPYC), summing to 59 min.", "r²SCAN DFPT permittivity and Born charges with their ground state (22 atoms, 80 k-points, further k-points of its own for the field's response): 69 s on 16 vCPUs (AMD EPYC).", "phonopy, phonon spectrum and thermal properties from given force constants (22 atoms): 3 s on 4 vCPUs (AMD EPYC).", "phonopy, phonon density of states from given force constants (22 atoms): 3 s on 4 vCPUs (AMD EPYC).", "phonopy, phonon dispersion from given force constants (22 atoms): 2 s on 4 vCPUs (AMD EPYC).", "Together these used 16 vCPU-hours."]}}